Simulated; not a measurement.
{"formula": "TlAgSe2", "space_group": "P6_3/mcm", "property": "a calculation that gave no result", "of": "the paramagnet's gap, local moment and mass enhancement, from its frontier d bands alone", "method": {"name": "DMFT on the frontier bands, starting from the crystal as relaxed in r²SCAN+rVV10", "program": "Quantum ESPRESSO 7.5", "settings": {"bands": "r2scan", "kelvin": 600}, "in_general": "Dynamical mean-field theory, by quantum Monte Carlo without magnetic order, on only the r²SCAN d bands at the Fermi level, which must stand apart. U and J come from the constrained RPA, raised by 15% (PBEsol's by 30%) where only some d orbitals count. Only density–density terms are kept. Correlations between atoms, spin–orbit coupling and other bands, which may narrow a gap, are left out. Quantum ESPRESSO gives the bands, our DFT code U and J, w2dynamics the impurity's solution, and TRIQS the lattice sums. Our own scripts choose the bands, run the loop, fit the self-energy, and derive gaps, masses and γ."}, "notes": ["Its times may leave out other runs that it had begun."], "caution": "Some of these results are doubtful; see the notes after them.", "structure": {"cell": {"a": 10.158, "c": 7.409}, "sites": [["Tl", "2a", 0, 0, 0.25], ["Tl", "4c", "1/3", "2/3", 0.25], ["Ag", "6g", 0.2939, 0, 0.25], ["Se", "12i", 0.2034, 0.4068, 0]], "relaxed_in": "r²SCAN+rVV10", "starting_structure": "a measured one from the Crystallography Open Database"}, "notes_on_the_results": {"notes": ["In r²SCAN without spin, each d shell that this method considers has few states near the Fermi level on one side of it, so none counts as open."], "on_the_method": {"caveats": ["This structure dates from 1965 and is probably wrong: it has flat rings of six Se, and most of its Tl has no bond to Se."]}}, "run_times": {"this_calculation": ["Quantum ESPRESSO, r²SCAN ground state and orbital-projected bands (24 atoms): 34 min on 16 vCPUs (AMD EPYC)."]}}